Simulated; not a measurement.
{"formula": "CuIn0.875B0.125S2", "space_group": "I-42d", "property": "random alloy", "of": {"alloy": "CuIn1-xBxS2", "x": 0.125}, "method": {"name": "r²SCAN on a special quasirandom cell of 128 atoms, at 0 K and without the entropy of mixing; the gap is HSE06's without spin–orbit coupling, self-consistent on one k-point, plus what a dense mesh adds in the end members, and with degenerate band edges averaged", "program": "The DFT code, and icet 4.0 for the arrangement", "known_error": "In our tests on 14 alloys of tetrahedral semiconductors, the gap (with spin–orbit coupling, where that was calculated) was on average 0.2 eV narrower than the measured one (mostly at low temperature)."}, "notes": ["The gap with spin–orbit coupling is HSE06's, less the 0.02 eV that the coupling takes from the end members' gaps in r²SCAN, in proportion.", "In our tests two codes' mixing energies differed by up to 1.3 meV per atom, which here would be 0.05 eV in the interaction parameter.", "The cell holds only 4 B atoms, so it is a rough stand-in for a random alloy, above all for the bowing.", "The distances are means over each shared site's 4 nearest atoms."], "structure": {"cell": {"a": 5.441, "c": 10.954}, "sites": [["Cu", "4a", 0, 0, 0], [{"In": 0.875, "B": 0.125}, "4b", 0, 0, 0.5], ["S", "8d", 0.2325, 0.25, 0.125]], "relaxed_in": "r²SCAN", "starting_structure": "one between the relaxed CuInS2 and CuBS2, both begun in the structure of CuInS2, which is a measured one from the Crystallography Open Database"}, "values": {"band_gap_eV": 1.39, "band_gap_with_spin_orbit_eV": 1.37, "gap_type": "direct", "valence_top_at": "Γ", "conduction_bottom_at": "Γ", "end_members_gaps_in_this_structure_eV": {"CuInS2": 1.2, "CuBS2": 2.76}, "mixing_energy_meV_per_atom": 25.5, "interaction_parameter_eV_per_shared_site": 0.933, "formation_energy_eV_per_atom": -0.591, "density_g_per_cm3": 4.7, "volume_Å3_per_atom": 20.27, "volume_above_vegards_law_percent": 0.3, "mean_nearest_neighbour_distances_Å": {"In–S": 2.48, "B–S": 1.99}}, "ground_state": {"method": "r²SCAN", "program": "dft", "energy_above_hull_meV_per_atom": 26}, "notes_on_the_results": {"notes": ["The structure is the supercell's average, in CuInS2's symmetry, and the atoms lie up to 0.70 Å from its sites. A learned potential took the relaxation's first steps, and DFT finished it.", "The formation energy is relative to fcc Cu, tetragonal In, α-rhombohedral B and orthorhombic S₈."]}, "run_times": {"this_property": ["r²SCAN single point, 5 runs (8 atoms): from 5 s (75 k-points, light settings) to 11 s (256 k-points) on 4 vCPUs (AMD EPYC), summing to 42 s.", "r²SCAN relaxation (8 atoms, 147 k-points, 5 steps): 15 s on 4 vCPUs (AMD EPYC).", "r²SCAN single point with band energies, 2 runs (8 atoms, 147 k-points): 6 s (bands at 3 k-points) and 14 s (bands at 90 k-points) on 4 vCPUs (AMD EPYC).", "The learned potential PET-MAD, first guess at the structure, which DFT may not use (8 atoms): 11 s on 4 vCPUs (Intel Xeon).", "r²SCAN single point, 5 runs (8 atoms): from 10 s (75 k-points, spin-polarised) to 15 s (128 k-points) on 4 vCPUs (Intel Xeon), summing to 57 s.", "r²SCAN relaxation, 3 runs (8 atoms, 75 k-points): from 7 s (2 steps) to 12 s (6 steps) on 4 vCPUs (Intel Xeon), summing to 29 s.", "r²SCAN relaxation (128 atoms, 2×2×2 k-mesh, 8 steps): 4.8 min on 16 vCPUs (Intel Xeon).", "r²SCAN single point with band energies, 4 runs (8 atoms): from 6 s (75 k-points, bands at 3 k-points) to 11 s (75 k-points, bands at 61 k-points) on 4 vCPUs (Intel Xeon), summing to 31 s.", "r²SCAN single point with band energies (128 atoms, 1 k-point, bands at 1 k-point): 75 s on 16 vCPUs (Intel Xeon).", "The learned potential PET-MAD, relaxations of the shaken end members, with the choice of their supercell (128 atoms): 1.9 min on 4 vCPUs (AMD EPYC).", "HSE06 single point with band energies, 4 runs (8 atoms, bands at 2 k-points): from 13 s (16 k-points) to 44 s (5×5×5 k-mesh) on 16 vCPUs (Intel Xeon), summing to 95 s.", "icet and the learned potential PET-MAD, search for a special quasirandom structure, and its relaxation to start DFT from (128 atoms): 2.7 min on 4 vCPUs (AMD EPYC).", "r²SCAN+SOC single point with band energies, 2 runs (8 atoms, 16 k-points, bands at 2 k-points): 11 to 17 s each on 4 vCPUs (Intel Xeon).", "HSE06 single point with unfolded bands (128 atoms, 1 k-point, bands at 1 k-point): 39 min on 32 vCPUs (Intel Xeon).", "Together these used 23 vCPU-hours.", "Its runs, timed or not, include those on its pure end members."]}}